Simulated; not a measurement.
{"formula": "Mg2Ag2In", "space_group": "C2/c", "property": "surface energy and work function", "of": {"face": "(0 1 0)", "termination": "Mg2Ag2, with In at 0.21 Å beneath it as cut"}, "method": {"name": "r²SCAN on a slab", "program": "dft", "known_error": "In our r²SCAN tests, work functions were 0.2 eV too low on average and up to 0.7 (37 faces of 16 crystals), and five elements' mean surface energies within 21% of measurement; compounds' are untested."}, "notes": ["The surface stress is rough: in our test on one face of a metal, it went from 0.8 to 1.9 N/m with the mesh and the thickness.", "The cut breaks 16.3 Mg–Ag (2.94 to 3.03 Å), 10.9 Ag–In (2.90 to 3.24 Å), 5.4 Mg–In (2.99 Å), 5.4 Mg–Mg (3.09 Å) and 2.7 Ag–Ag (3.05 Å) bonds per nm², for the two new faces together.", "The slab is bare and stoichiometric. A learned potential (PET-OMat) chose its cut and starting positions, from which r²SCAN relaxed it. A reconstruction may have been missed, and no other thickness was tried."], "structure": {"cell": {"a": 10.119, "b": 5.232, "c": 7.762, "beta": 110.4}, "sites": [["Mg", "8f", 0.1865, 0.1616, 0.1488], ["Ag", "8f", 0.1082, 0.3314, 0.4581], ["In", "4e", 0, 0.7938, 0.25]], "relaxed_in": "r²SCAN", "starting_structure": "a calculated one from the Alexandria database", "slab": {"atoms": 40, "thickness_A": 10.5, "surface_cell": {"a": 7.76, "b": 10.12, "gamma": 69.6}}}, "values": {"surface_energy_J_per_m2": 0.69, "work_function_eV": 3.93, "tensile_surface_stress_averaged_over_directions_N_per_m": 0.8, "outer_atoms_move_out_from_slab_middle_A": {"Ag": -0.34, "Mg": -0.1}}, "ground_state": {"method": "r²SCAN", "program": "dft", "energy_above_hull_meV_per_atom": 18, "magnetic_order": "none"}, "run_times": {"this_property": ["The learned potential PET-OMat, first guess at the structure, which DFT may not use (10 atoms): 8 s on 4 vCPUs (AMD EPYC).", "The learned potential PET-OMat, screening and relaxations of candidate slabs, 3 runs (at most 112 atoms): from 27 s (1 face) to 4.3 min (16 faces) on 16 vCPUs (AMD EPYC), summing to 5.5 min.", "r²SCAN relaxation in a fixed cell, 4 runs (cell with vacuum): from 26 s (40 atoms, 20 k-points, 5 steps) to 1.9 min (40 atoms, 28 k-points, 5 steps) on 16 vCPUs, summing to 4.3 min.", "r²SCAN single point, 8 runs: from 40 s (30 atoms, 77 k-points, cell with vacuum) to 3.0 min (40 atoms, 66 k-points, cell with vacuum) on 16 vCPUs, summing to 10 min.", "Together these used 5.4 vCPU-hours.", "These runs were for 4 cuts of its faces together."]}}